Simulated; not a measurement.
{"formula": "Ti2O3", "space_group": "Cc", "property": "effective masses", "method": {"name": "r²SCAN+U without spin–orbit coupling or phonons, as the bare bands' conductivity masses, averaged over each edge's carriers at 300 K", "program": "The DFT code and BoltzTraP2 26.3.1"}, "notes": ["A carrier's mass is the harmonic mean over directions.", "The distance to the next band is the least at one k-point, among the states within 0.1 eV of the edge.", "The moments are held in their order, which a real crystal may have lost at 300 K. Another order, even of nearly the same energy, can halve or double a heavy mass.", "These masses can depend strongly on the U, and with the same U two codes differed by a quarter in one of our tests. Real carriers in such a crystal may hop as small polarons, which are left out.", "Coordinates of k are in the reciprocal axes of the conventional cell.", "The remaining notes are on the crystal's structure and ground state.", "r²SCAN+U can choose the wrong magnetic order, or give one to a crystal that really has none.", "A U can give moments to a compound with one d electron that really has none, as it does the metal SrVO₃, and VO₂, whose ions really pair.", "With a U, an order of the d orbitals can distort a crystal far more than it really does."], "caution": "Some of these results are doubtful; see the notes after them.", "values": {"electron_mass_mₑ": 4.7, "electron_masses_by_direction_mₑ": {"along b": 2.7, "at 6° from [101]": 5.3, "at 27° from [10−1]": 11}, "electron_density_of_states_mass_mₑ": 4.8, "effective_density_of_conduction_states_at_300_K_per_cm3": 2.6e+20, "conduction_bottom_at": "zone-boundary point k = (0, 1, 0)", "distance_to_the_next_conduction_band_of_its_spin_eV": 0.18, "hole_mass_mₑ": 3.8, "hole_masses_by_direction_mₑ": {"at 12° from c": 2.6, "along b": 3.3, "at 12° from the normal to the bc plane": 9.9}, "hole_density_of_states_mass_mₑ": 4.4, "effective_density_of_valence_states_at_300_K_per_cm3": 2.3e+20, "valence_top_at": "Γ", "distance_to_the_next_valence_band_of_its_spin_eV": 0.17}, "structure": {"cell": {"a": 5.238, "b": 9.109, "c": 9.579, "beta": 91.09}, "sites": [["Ti", "4a", 0, 0.0042, 0], ["Ti", "4a", 0.0028, 0.3293, 0.4614], ["Ti", "4a", 0.0046, 0.3311, 0.7489], ["Ti", "4a", 0.0049, 0.3396, 0.0358], ["O", "4a", 0.1455, 0.1756, 0.6084], ["O", "4a", 0.1616, 0.4732, 0.6145], ["O", "4a", 0.1863, 0.1662, 0.1052], ["O", "4a", 0.3203, 0.3491, 0.8908], ["O", "4a", 0.3528, 0.0146, 0.393], ["O", "4a", 0.3604, 0.3143, 0.3821]], "relaxed_in": "r²SCAN+U (U = 1.4 eV on Ti)", "starting_structure": "a calculated one from the Materials Project"}, "ground_state": {"method": "r²SCAN+U", "program": "dft", "energy_above_hull_meV_per_atom": 68, "magnetic_order": "antiferromagnetic", "kind_of_order_is_decided_in_this_method": false}, "notes_on_the_results": {"notes": ["The gap of these bands, 1.00 eV, is well under HSE06's, 1.80, but HSE06 can overstate the gaps of such compounds, so either may be the nearer.", "The remaining notes are on the crystal's structure and ground state.", "The crystal's relaxation began in space group P-31c with 20 atoms in the primitive cell, and didn't keep that symmetry.", "The crystal lies 68 meV per atom above another structure of this formula, one from OQMD in space group Immm.", "Another structure of this formula, one from the Materials Project in space group C2/c, lies 56 meV per atom below the crystal.", "The magnetic order is undecided, since the lowest states are too close to rank with confidence."], "on_the_method": {"known_error": "We have no test on magnets or on bands as narrow as its electrons' and holes', whose masses depend strongly on the functional and the U, and whose real carriers often hop as small polarons."}}, "run_times": {"this_property": ["r²SCAN+U single point with band energies, 4 runs (20 atoms, 160 k-points, spin-polarised): from 1.7 min (bands at 132 k-points) to 2.9 min (bands at 320 k-points) on 16 vCPUs, summing to 8.9 min.", "BoltzTraP2, band interpolation and Boltzmann transport (20 atoms, 14 bands, 395 irreducible k-points): 6 s on 4 vCPUs (AMD EPYC).", "Together these used 2.4 vCPU-hours."]}}